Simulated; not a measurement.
{"formula": "BaHf(AsO4)2", "space_group": "C2/m", "property": "Seebeck coefficient against doping and temperature", "of": {"carriers": "holes"}, "method": {"name": "Boltzmann equation at a constant relaxation time, on r²SCAN's bands with spin–orbit coupling", "program": "The DFT code and BoltzTraP2 26.3.1", "known_error": "In our only tests with gaps over 1 eV in r²SCAN, on three oxides and TiCoSb, whose gaps reach 2.2 eV, it fell short of all 14 measured coefficients, typically by a third."}, "notes": ["BoltzTraP2 interpolated the bands from 180 k-points that symmetry leaves distinct, and misses further points near the edges by about 1 meV.", "Each mass is that of one parabolic band with as many holes and the same conductivity or Seebeck coefficient.", "The values without an axis are for grains of all orientations side by side. In so low a symmetry the axes are the conductivity's principal ones, which are found anew at each doping and temperature.", "While one sign of carrier conducts, the coefficient depends on how the relaxation time changes with energy, and not on its length. The second set of values has scattering in proportion to the density of states, which in doped crystals missed measurements by more, nearly always falling short, and sometimes had the wrong sign.", "Doping only moves the Fermi level in the static crystal's bands, which is crude at 10²¹ per cm³. Phonon drag and polarons are left out, and whether the crystal can be so doped or so heated isn't calculated.", "The remaining notes are on the crystal's structure and ground state.", "The gap in r²SCAN is typically 20 to 30% too narrow, by our tests."], "caution": "Some of these results are doubtful; see the notes after them.", "structure": {"cell": {"a": 8.609, "b": 5.567, "c": 7.973, "beta": 93.61}, "sites": [["Ba", "2a", 0, 0, 0], ["Hf", "2c", 0, 0, 0.5], ["As", "4i", 0.3688, 0, 0.7162], ["O", "4i", 0.2328, 0, 0.5562], ["O", "4i", 0.3074, 0, 0.9091], ["O", "8j", 0.0194, 0.252, 0.3083]], "relaxed_in": "r²SCAN", "starting_structure": "a calculated one, made by putting other elements into a structure from the Materials Project or the Crystallography Open Database and relaxing it with the learned potential PET-OMat"}, "values": {"net_doping_per_cm3": [1e+18, 1e+19, 1e+20, 1e+21], "seebeck_coefficient_microvolt_per_K": {"300 K": [727, 529, 332, 141], "600 K": [794, 596, 398, 202], "900 K": [833, 635, 437, 240]}, "seebeck_coefficient_with_scattering_by_density_of_states_microvolt_per_K": {"300 K": [680, 482, 288, 116], "600 K": [759, 561, 363, 169], "900 K": [797, 599, 401, 204]}, "seebeck_coefficient_by_axis_microvolt_per_K": {"best conducting": {"300 K": [733, 535, 338, 146], "600 K": [789, 591, 392, 193], "900 K": [817, 619, 420, 221]}, "second": {"300 K": [716, 518, 320, 127], "600 K": [786, 587, 389, 196], "900 K": [838, 640, 442, 249]}, "third": {"300 K": [753, 555, 360, 191], "600 K": [880, 682, 484, 287], "900 K": [904, 706, 508, 306]}}, "conductivity_over_relaxation_time_1e18_per_ohm_m_s": {"300 K": [0.0078, 0.078, 0.77, 7.4], "600 K": [0.0065, 0.065, 0.65, 6.2], "900 K": [0.0053, 0.053, 0.53, 5.0]}, "conductivity_over_relaxation_time_by_axis_1e18_per_ohm_m_s": {"best conducting": {"300 K": [0.013, 0.13, 1.3, 13], "600 K": [0.011, 0.11, 1.1, 11], "900 K": [0.0087, 0.087, 0.86, 8.1]}, "second": {"300 K": [0.0092, 0.092, 0.91, 8.3], "600 K": [0.007, 0.07, 0.7, 6.5], "900 K": [0.0057, 0.057, 0.56, 5.3]}, "third": {"300 K": [0.00095, 0.0095, 0.094, 0.96], "600 K": [0.0013, 0.013, 0.13, 1.4], "900 K": [0.0016, 0.016, 0.16, 1.6]}}, "fermi_level_below_the_valence_band_top_eV": {"300 K": [-0.15, -0.09, -0.03, 0.04], "600 K": [-0.36, -0.25, -0.12, 0.01], "900 K": [-0.6, -0.42, -0.24, -0.05]}, "conductivity_mass_in_electron_masses": {"300 K": [3.6, 3.6, 3.6, 3.8], "600 K": [4.3, 4.3, 4.3, 4.6], "900 K": [5.3, 5.3, 5.4, 5.6]}, "seebeck_mass_in_electron_masses": {"300 K": [6.1, 6.1, 6.1, 5.6], "600 K": [5.1, 5.1, 5.1, 4.9], "900 K": [4.6, 4.6, 4.6, 4.5]}, "highest_power_factor_over_relaxation_time_1e10_W_per_m_K2_s": {"300 K": 15, "600 K": 25, "900 K": 29}, "doping_at_that_power_factor_per_cm3": {"300 K": 7e+20, "600 K": 1e+21, "900 K": 1e+21}, "seebeck_coefficient_at_that_power_factor_microvolt_per_K": {"300 K": 168, "600 K": 202, "900 K": 240}, "gap_of_these_bands_eV": 4.9}, "ground_state": {"method": "r²SCAN", "program": "dft", "energy_above_hull_meV_per_atom": 0, "magnetic_order": "none"}, "notes_on_the_results": {"notes": ["The bands have a gap of 4.90 eV, against a gap of 4.89 eV without spin–orbit coupling.", "Within 0.3 eV of their top, the valence bands have maxima at the zone-boundary point k = (1, 0, 0) (one valley), at the zone-boundary point k = (0, 0, 0.5) (one valley, 0.09 eV lower), at the zone-boundary point k = (1, 0, 0) (one valley, 0.15 eV lower), at Γ (one valley, 0.23 eV lower) and further off at other points. Here k is in the reciprocal axes of the conventional cell. Valleys with a barrier of under 15 meV between them count as one.", "The highest power factor is sought among the dopings of 10¹⁷ to 10²¹ per cm³ that give the coefficient the carriers' own sign, and leave the Fermi level within 0.5 eV of the gap. At 600 and 900 K it is still rising at one of those limits."]}, "run_times": {"this_property": ["r²SCAN+SOC single point with band energies, 3 runs (12 atoms, 48 k-points): from 10 s (bands at 14 k-points) to 34 s (bands at 128 k-points) on 16 vCPUs (Intel Xeon), summing to 69 s.", "BoltzTraP2, band interpolation and Boltzmann transport (12 atoms, 12 bands, 180 irreducible k-points): 6 s on 4 vCPUs (Intel Xeon).", "BoltzTraP2, band interpolation and search for valleys (12 atoms, 12 bands, 180 irreducible k-points): 3 s on 4 vCPUs (Intel Xeon).", "Together these used 19 vCPU-minutes."]}}